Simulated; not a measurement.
{"series": "Capture at the levels of C_O–Ge_Ga in β-Ga₂O₃", "what_changes": "the charge", "about": "These values are gathered from the members' own records, and the series may have further members that aren't given here. A pair of members is compared in the methods that have both. The methods disagree on it if two put it in opposite orders, each by more than any stated margin, and it's otherwise too close to tell if one is within that margin. Signs are counted likewise. A percentage is null where the mean size is within the margin. Agreement between methods doesn't show that they're right.", "quantities": [{"quantity": "the level above the valence band, in eV", "methods_and_checks": ["DFT, in supercells of 120 to 224 sites, with the screened hybrid HSE06, r²SCAN with 1/ε∞ of exact exchange (DD-r²SCAN), the middle-range hybrid HISS and plain r²SCAN. Each has its own band edges and its own curves, along the line between the two charges' minima. A small v is a vacancy. HSE06's levels passed their lab check, missing 55 measured ones, mostly in Si, Ge and GaN, by 0.13 eV on average (10% of the gap), while HISS's and r²SCAN's failed it. HSE06's differences within a host missed by 0.14 eV, nearly their own mean size, its only three in oxides were about 0.4 eV too shallow, and no gate oxide or silicon nitride was checked."], "members": [{"member": "(+2/+1)", "note": "It lies on site 1 of Ga's 2 kinds (4 O at a mean 1.84 Å in the crystal) and site 3 of O's 3 kinds (3 Ga at a mean 1.87 Å in the crystal). +2 is never the stable charge. Its own record has further notes.", "HSE06": 1.32, "DD-r²SCAN": 2.1, "HISS": 1.97, "r²SCAN": 0.54}, {"member": "(+1/0)", "note": "It lies on site 1 of Ga's 2 kinds (4 O at a mean 1.84 Å in the crystal) and site 3 of O's 3 kinds (3 Ga at a mean 1.87 Å in the crystal). Its own record has further notes.", "HSE06": 3.07, "DD-r²SCAN": 3.53, "HISS": 3.62, "r²SCAN": 1.98}], "agreement": {"margin": 0.03, "all methods": {"on_each_member's_sign": {"disagree": 0}, "on_each_pair's_order": {"disagree": 0}}, "DD-r²SCAN against HSE06": {"on_each_member's_sign": {"disagree": 0}, "on_each_pair's_order": {"disagree": 0}, "mean_difference": 0.62, "mean_absolute_difference_as_percent_of_the_mean_size": 28.2, "mean_absolute_difference_in_changes_between_members_as_percent_of_their_mean_size": 18.3}, "HISS against HSE06": {"on_each_member's_sign": {"disagree": 0}, "on_each_pair's_order": {"disagree": 0}, "mean_difference": 0.6, "mean_absolute_difference_as_percent_of_the_mean_size": 27.3, "mean_absolute_difference_in_changes_between_members_as_percent_of_their_mean_size": 5.7}, "r²SCAN against HSE06": {"on_each_member's_sign": {"disagree": 0}, "on_each_pair's_order": {"disagree": 0}, "mean_difference": -0.935, "mean_absolute_difference_as_percent_of_the_mean_size": 42.6, "mean_absolute_difference_in_changes_between_members_as_percent_of_their_mean_size": 17.7}}}, {"quantity": "the mean of the two charges' relaxation energies, in eV", "methods_and_checks": ["DFT, in supercells of 120 to 224 sites, with the screened hybrid HSE06, r²SCAN with 1/ε∞ of exact exchange (DD-r²SCAN), the middle-range hybrid HISS and plain r²SCAN. Each has its own band edges and its own curves, along the line between the two charges' minima. A small v is a vacancy. These missed their lab check: 20 in HSE06, mostly in GaN, were too large by 0.17 eV on average (53% of their mean), as an offset and not a factor, though changes within a host were good to 28%."], "members": [{"member": "(+2/+1)", "note": "It lies on site 1 of Ga's 2 kinds (4 O at a mean 1.84 Å in the crystal) and site 3 of O's 3 kinds (3 Ga at a mean 1.87 Å in the crystal). +2 is never the stable charge. Its own record has further notes. r²SCAN's rests on an extended curve.", "HSE06": 1.33, "DD-r²SCAN": 1.48, "HISS": 1.55, "r²SCAN": 1.18}, {"member": "(+1/0)", "note": "It lies on site 1 of Ga's 2 kinds (4 O at a mean 1.84 Å in the crystal) and site 3 of O's 3 kinds (3 Ga at a mean 1.87 Å in the crystal). Its own record has further notes. HSE06's, DD-r²SCAN's, HISS's and r²SCAN's rest on an extended curve.", "r²SCAN": 2.14}]}, {"quantity": "the classical barrier to capturing an electron, in eV, where the level is in the gap and the curves give one under 2.5", "methods_and_checks": ["DFT, in supercells of 120 to 224 sites, with the screened hybrid HSE06, r²SCAN with 1/ε∞ of exact exchange (DD-r²SCAN), the middle-range hybrid HISS and plain r²SCAN. Each has its own band edges and its own curves, along the line between the two charges' minima. A small v is a vacancy. These missed their lab check: half of 16 in HSE06 were 0.12 to 2.3 eV where the measured activation energy is under 0.09, so a high one doesn't show that the real capture is slow."], "members": [{"member": "(+2/+1)", "note": "It lies on site 1 of Ga's 2 kinds (4 O at a mean 1.84 Å in the crystal) and site 3 of O's 3 kinds (3 Ga at a mean 1.87 Å in the crystal). +2 is never the stable charge. Its own record has further notes. r²SCAN's rests on an extended curve."}, {"member": "(+1/0)", "note": "It lies on site 1 of Ga's 2 kinds (4 O at a mean 1.84 Å in the crystal) and site 3 of O's 3 kinds (3 Ga at a mean 1.87 Å in the crystal). Its own record has further notes. HSE06's, HISS's and r²SCAN's rest on an extended curve."}]}, {"quantity": "the classical barrier to capturing a hole, in eV, where the level is in the gap and the curves give one under 2.5", "methods_and_checks": ["DFT, in supercells of 120 to 224 sites, with the screened hybrid HSE06, r²SCAN with 1/ε∞ of exact exchange (DD-r²SCAN), the middle-range hybrid HISS and plain r²SCAN. Each has its own band edges and its own curves, along the line between the two charges' minima. A small v is a vacancy. These missed their lab check: half of 16 in HSE06 were 0.12 to 2.3 eV where the measured activation energy is under 0.09, so a high one doesn't show that the real capture is slow."], "members": [{"member": "(+2/+1)", "note": "It lies on site 1 of Ga's 2 kinds (4 O at a mean 1.84 Å in the crystal) and site 3 of O's 3 kinds (3 Ga at a mean 1.87 Å in the crystal). +2 is never the stable charge. Its own record has further notes. r²SCAN's rests on an extended curve.", "HSE06": 0.0, "HISS": 0.09, "r²SCAN": 0.07}, {"member": "(+1/0)", "note": "It lies on site 1 of Ga's 2 kinds (4 O at a mean 1.84 Å in the crystal) and site 3 of O's 3 kinds (3 Ga at a mean 1.87 Å in the crystal). Its own record has further notes. HSE06's is not found, as the level stops moving."}]}]}